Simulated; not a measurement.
{"formula": "C12H10MnN2O6", "space_group": "C2/c", "property": "magnetocrystalline anisotropy and orbital moments", "method": {"name": "r²SCAN with spin–orbit coupling, in the projected form, by second variation", "program": "dft", "known_error": "On insulators with first-row d³ or high-spin d⁵ ions in our tests, it missed the measured anisotropy by up to 0.35 meV per magnetic atom. On eight of those in the DFT code, second variation missed by up to 0.13 meV, which was half of that crystal's measured value, and gave the wrong sign for one with a tiny anisotropy. r²SCAN has no unique form for spins that can tilt. On 60 random magnets with small cells, in the DFT code but with older PAW data and coarser k-meshes, the spin–orbit part in its multicollinear form, which we trust less, differed from the projected form's by a median of 21%, and had the other sign for 6. In the projected form, second variation came within 10% of self-consistent runs for 56 of the 58 of those that had both."}, "notes": ["These values belong to the calculated collinear order, which may well not be the real one, and another order would have others.", "The anisotropy is for 0 K, and includes the dipolar energy.", "The remaining notes are on the crystal's structure and ground state.", "Without a U, the gap in r²SCAN+rVV10 of a compound with moments on an open d shell can be several times too narrow.", "r²SCAN+rVV10 can choose the wrong magnetic order, or give one to a crystal that really has none."], "caution": "Some of these results are doubtful; see the notes after them.", "values": {"anisotropy_constant_MJ_per_m3": 0.032, "anisotropy_energy_meV_per_magnetic_atom": 0.056, "easy_axis": "[1 −0.27 0.30]", "hard_axis": "[−0.34 −0.80 1]", "direction_is_clear_of_the_known_error": false}, "structure": {"cell": {"a": 11.337, "b": 7.966, "c": 12.618, "beta": 98.48}, "sites": [["N", "8f", 0.0718, 0.0755, 0.3421], ["H", "8f", 0.1211, 0.3045, 0.0292], ["H", "8f", 0.1601, 0.2188, 0.4637], ["H", "8f", 0.1933, 0.4396, 0.2033], ["H", "8f", 0.2127, 0.028, 0.0865], ["H", "8f", 0.2553, 0.2737, 0.2619], ["Mn", "4e", 0, 0.2964, 0.25], ["C", "8f", 0.0282, 0.3751, 0.6451], ["C", "8f", 0.0292, 0.0756, 0.8066], ["C", "8f", 0.0406, 0.2146, 0.8757], ["C", "8f", 0.1098, 0.1975, 0.9759], ["C", "8f", 0.1327, 0.0919, 0.4403], ["C", "8f", 0.1585, 0.0433, 0.0088], ["O", "8f", 0.0293, 0.4887, 0.3686], ["O", "8f", 0.1392, 0.3621, 0.6712], ["O", "8f", 0.1843, 0.319, 0.2174]], "relaxed_in": "r²SCAN+rVV10", "starting_structure": "a measured one from the Crystallography Open Database"}, "ground_state": {"method": "r²SCAN+rVV10", "program": "dft", "energy_above_hull_meV_per_atom": 186, "magnetic_order": "antiferromagnetic"}, "notes_on_the_results": {"notes": ["In the calculated order, spins are opposed in half of the Mn–Mn pairs at 6.93 Å and in none at 7.09 Å. The real crystal's pattern can be another.", "Spin–orbit coupling is added to the collinear state by second variation. In r²SCAN the spin moments within atomic spheres are Mn ±4.15 μB. Without spin–orbit coupling, and on a rough k-mesh, the gap is about 1.5 eV.", "The easiest direction comes out as [1 −0.27 0.30]. Spins along [0.07 1 0.33] cost 0.056 meV per magnetic atom more, and along [−0.34 −0.80 1], the hardest, 0.064. The barrier between the first two is K = 0.0320 MJ/m³. In our tests on insulators semilocal functionals have missed by as much as this K, so which direction is easiest is in some doubt. The order has less symmetry than the crystal, and this is for the domain whose spins are reversed by the shortest step along [110] and kept by that along [1 −1 0].", "In meV per magnetic atom, the energy along [0.07 1 0.33] less that along [1 −0.27 0.30] is made of +0.048 from spin–orbit coupling in second variation and +0.008 from the dipolar fields between the atoms (without a sample's shape). Half the change in each element's spin–orbit energy is N +0.001, H +0.000, Mn +0.050, C −0.001, O −0.001. That splits what two elements cause together equally between them, and would add up to the first part if second order were exact.", "Orbital moments projected on orthogonalised (Löwdin) atomic orbitals are all under 0.002 μB.", "The dipolar part is summed over the spin density of the run without spin–orbit coupling. It leaves out each atom's field on itself, taking an atom to be all the points that lie nearest to it. With touching spheres as the atoms, it would be +0.010 meV per magnetic atom, in place of +0.008.", "In its projected form, r²SCAN sees the spin density only along the direction that is being tested, so a tilt of the spins away from that direction has no exchange field.", "The finest k-mesh has 96 points, with a smearing of 0.05 eV. The directions are compared by their free energies at that smearing. The PAW data and the cutoff, of 594 eV, are the defaults of the DFT code.", "The remaining notes are on the crystal's structure and ground state.", "Its volume ends 5% smaller than in the measured structure from which it began. The calculation leaves out thermal and zero-point expansion."]}, "run_times": {"this_property": ["r²SCAN single point (124 atoms, 12 k-points, spin-polarised): 38 s on 16 vCPUs (Intel Xeon).", "NumPy and SciPy, dipolar sum over the spin density: 97 s on 16 vCPUs (Intel Xeon).", "r²SCAN single point with force-theorem magnetic anisotropy, continued from the converged state, 2 runs (124 atoms, 12 k-points, spin-polarised): 2.0 min and 9.4 min (96-point k-mesh for the non-self-consistent bands) on 16 vCPUs (Intel Xeon).", "Together these used 3.6 vCPU-hours."]}}